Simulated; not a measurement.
{"formula": "La6GeSb2Se3", "space_group": "C2/m", "property": "Mössbauer parameters", "of": {"nucleus": "121Sb"}, "method": {"name": "r²SCAN+rVV10", "program": "dft", "known_error": "In our tests its isomer shifts missed 16 measured ones by 0.5 mm/s on average, and its quadrupole couplings missed 83 measured ones of various elements, three of them Sb's, by 10% in the median."}, "notes": ["The parameters are for atoms at rest. Velocities are for the γ ray of 37.13 keV. The coupling is eQVzz, for the ground level's tabulated quadrupole moment Q of −543 mb (Stone, IAEA, INDC(NDS)-0833, 2021).", "The isomer shift is against InSb, from the density at the nucleus by a straight line that is fitted to the measured shifts of 16 sites. In our tests that line put InSb itself at +0.47 mm/s, and not at zero. How well it ranks similar crystals hasn't been tested.", "Spin–orbit coupling is left out, which can move the gradients at and beside Sb. In our tests it moved some heavy elements' by next to nothing, and Bi's in Bi₂Se₃ by over half."], "values": {"sites": {"Sb": {"isomer_shift_mm_per_s": 1.16, "quadrupole_coupling_mm_per_s": -0.84, "Vzz_1e21_V_per_m2": 1.91, "asymmetry": 0.45, "Vzz_axis": "at 53° to its shortest bond (to La)"}}}, "structure": {"cell": {"a": 19.284, "b": 4.448, "c": 8.854, "beta": 102.52}, "sites": [["La", "4i", 0.1622, 0, 0.0747], ["La", "4i", 0.1635, 0, 0.5885], ["La", "4i", 0.4979, 0, 0.2388], ["Ge", "2a", 0, 0, 0], ["Sb", "4i", 0.3329, 0, 0.6657], ["Se", "2c", 0, 0, 0.5], ["Se", "4i", 0.3318, 0, 0.1661]], "relaxed_in": "r²SCAN+rVV10", "starting_structure": "a calculated one from the Alexandria database"}, "ground_state": {"method": "r²SCAN+rVV10", "program": "dft", "energy_above_hull_meV_per_atom": 25, "magnetic_order": "none"}, "notes_on_the_results": {"notes": ["By Löwdin's projections, Sb's valence shell holds 1.51 s and 3.87 p electrons, of which the p orbital along the axis of Vzz holds 1.30 electrons, and the two across it 1.29 each on average. These counts move charge from anions to cations, so they compare only between sites with like neighbours, and to about 0.03 electron. In our tests an imbalance of under 0.2 electron followed the gradient poorly. In a few test crystals an s electron was worth about −19 mm/s of shift, and a p electron +1."]}, "run_times": {"this_property": ["r²SCAN+rVV10 single point with electric field gradients, 2 runs (12 atoms): 34 s (270 k-points) and 37 s (588 k-points) on 16 vCPUs (AMD EPYC).", "r²SCAN+rVV10 single point (12 atoms, 270 k-points): 35 s on 16 vCPUs (AMD EPYC).", "Together these used 28 vCPU-minutes."]}}